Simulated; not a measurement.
{"material": "HfNi₂Ga on 6H-SiC(0001)", "family": "contacts to silicon carbide", "design": {"semiconductor": "6H-SiC", "face": "(0001)", "contact": "HfNi2Ga"}, "name": "HfNi₂Ga on 6H-SiC(0001)", "semiconductor": "6H-SiC", "semiconductor_face": "(0001)", "contact": "HfNi2Ga", "contact_structure": "relaxed from COD 1523077", "contact_space_group": "Fm-3m", "spin": "none, so any magnetic order is left out", "terminating_element": null, "segregated_element": null, "method": "Periodic cells of alternating semiconductor and contact, each with two interfaces and its own orientation of the contact, which takes the strain. The learned potential PET-MAD chose each cell's endings and arrangement. Our DFT code then relaxed all but the semiconductor's middle in r²SCAN (PAW, 480 eV). A barrier joins r²SCAN's Fermi level to the bulk's HSE06 band edges through the electrostatic potential in that middle, with spin–orbit coupling in the valence edge. It is the named face's, and the interface energy is the mean of that face's and the opposite one's. The interface energy is against the bulk semiconductor and the strained contact, whose strain energy is the learned potential's, at the chemical potentials given, which are in the middle of any range that is left free, and against the pure element for any added atoms. That with no reservoir has each cell at the potentials that favour it least, of those that the two crystals allow. A relaxation has settled once its forces are under 0.12 eV/Å and the next step promises under 0.03 eV, or once they are under 0.35 eV/Å and two steps have gained under 0.03 eV.", "check_against_measurements": {"summary": "This method failed its comparison with measurements on such contacts. Against 8 published barriers of cleanly laid or reacted contacts on bare 6H-SiC, it was 0.39 eV off (root mean square), and 0.18 eV too high on average. Seven more, on oxygen-covered 3C-SiC, were 0.71 eV too low. Over all 15, the difference between two contacts was 0.51 eV off, which is worse than the 0.41 eV of predicting none, and had the right sign in only 12 of 23 pairs that differ by 0.2 eV or more. Most compounds, and interface energies, are unchecked. The calculated gaps are 0.11 to 0.14 eV under the measured ones in Hara's thesis (Kyoto University). So these values are this method's, and aren't known to be a real contact's.", "properties": {}}, "notes": ["with one cell, the barrier is that of the arrangement found, and another search could give a different one", "on this polar face the barrier is rough, as the potential's slope in the semiconductor's middle is followed in a straight line to the face", "every interface is clean and at 0 K; the search lets the outer 3 to 4 Å of each crystal mix, which for a reactive metal can take up most or all of the contact, as that may be only 11 Å thick", "the search is short and can miss the lowest arrangement, and the barriers have no image lowering or band bending", "the k-mesh is shifted to leave out the zone's centre, so states at a band's very edge aren't sampled; a negative barrier means that the Fermi level lies in the band, and its size is rough", "VASP supplied the band edges' small steps from the k-mesh to the true extrema, and the spin–orbit shift", "the search could add or remove outer atoms, so the element that meets the contact needn't be the one that usually ends this face"], "electron_barrier_eV": 0.82, "hole_barrier_eV": 2.09, "hse06_band_gap_eV": 2.91, "interface_energy_J_per_m2": 1.4, "interface_energy_with_no_reservoir_J_per_m2": 2.1, "values_are": "means over the cells", "cells_without_a_result": 0, "barrier_standard_error_eV": 0.27, "barrier_standard_error_is": "from the 0.27 eV by which such a contact's cells usually scatter", "chemical_potentials_against_the_elements_eV": {"Si": -0.36, "C": -0.36, "Hf": -0.74, "Ni": -0.37, "Ga": -0.74}, "cells": [{"contact_face": "(111)", "contact_strains_percent": [-4.5, -4.5], "area_angstrom2": 57.4, "formula": "C56Ga12Hf12Ni27Si64", "electron_barrier_eV": 0.82, "hole_barrier_eV": 2.09, "interface_energy_J_per_m2": 1.4, "rough_electron_barrier_at_the_opposite_face_eV": 1.45, "k_mesh": [4, 4, 1], "largest_force_eV_per_angstrom": 0.111, "relaxation_settled": true, "thickest_mixed_layer_angstrom": 0.5, "contact_atoms": 51, "contact_atoms_over_3.6_angstrom_from_the_semiconductors": 31, "structure_from_the_learned_potential": {"lattice_angstrom": [[-1.538, 7.993, 0.0], [-6.153, -5.329, 0.0], [2.332, 3.15, 34.494]], "species": ["Ga", "Ga", "Ga", "Ga", "Ni", "Ni", "Ni", "Ni", "Hf", "Hf", "Hf", "Hf", "Ni", "Ni", "Ni", "Ni", "Si", "Si", "Si", "Si", "Si", "Si", "Si", "C", "C", "C", "C", "C", "C", "C", "Si", "Si", "Si", "Si", "Si", "Si", "Si", "C", "C", "C", "C", "C", "C", "C", "Si", "Si", "Si", "Si", "Si", "Si", "Si", "C", "C", "C", "C", "C", "C", "C", "Si", "Si", "Si", "Si", "Si", "Si", "Si", "C", "C", "C", "C", "C", "C", "C", "Si", "Si", "Si", "Si", "Si", "Si", "Si", "C", "C", "C", "C", "C", "C", "C", "Si", "Si", "Si", "Si", "Si", "Si", "Si", "C", "C", "C", "C", "C", "C", "C", "Si", "Si", "Si", "Si", "Si", "Si", "Si", "C", "C", "C", "C", "C", "C", "C", "Si", "Si", "Si", "Si", "Si", "Si", "Si", "C", "C", "C", "C", "C", "C", "C", "Si", "Si", "Si", "Si", "Si", "Si", "Si", "Ni", "Ni", "Ni", "Ni", "Si", "Ni", "Ni", "Ni", "Ga", "Ga", "Ga", "Ga", "Hf", "Hf", "Hf", "Hf", "Ni", "Ni", "Ni", "Ni", "Ga", "Ga", "Ga", "Ga", "Ni", "Ni", "Ni", "Ni", "Hf", "Hf", "Hf", "Hf", "Ni", "Ni", "Ni", "Ni"], "cartesian_positions_angstrom": [[-3.098, -0.057, -14.246], [-6.124, -2.662, -13.95], [-3.87, 4.015, -13.958], [-6.929, 1.326, -14.073], [-1.538, 4.451, -13.513], [-0.865, 0.404, -13.235], [-3.817, -2.133, -13.252], [-4.568, 1.69, -13.236], [-6.16, 3.533, -11.923], [-5.7, -0.472, -11.949], [-2.187, 2.563, -11.871], [-2.862, 5.995, -11.953], [-3.073, 0.02, -11.841], [-3.863, -2.187, -10.78], [-0.789, 0.425, -10.757], [-4.587, 1.779, -10.76], [-6.668, 1.631, -9.89], [-4.245, 4.084, -9.896], [-6.012, -3.036, -9.895], [-1.536, 4.456, -9.794], [-4.458, -0.39, -9.608], [-2.73, 1.373, -9.595], [-2.062, -1.004, -9.609], [-6.247, 1.756, -7.948], [-6.124, -3.461, -7.951], [-4.552, 4.37, -7.95], [-1.538, 4.442, -7.874], [-4.626, -0.809, -7.78], [-3.003, 1.742, -7.773], [-1.607, -0.938, -7.782], [-4.568, -2.651, -7.312], [-4.628, 2.616, -7.313], [-0.038, 0.034, -7.315], [-6.192, 0.022, -7.217], [-1.5, 2.686, -7.219], [-3.078, 5.284, -7.219], [-3.079, -0.002, -7.114], [-4.597, -2.666, -5.387], [-6.169, 0.008, -5.334], [-3.078, -0.001, -5.271], [-4.627, 2.648, -5.387], [-0.011, 0.017, -5.389], [-1.524, 2.673, -5.334], [-3.078, 5.312, -5.335], [-6.141, -3.549, -4.731], [-1.539, 4.441, -4.704], [-4.623, -0.894, -4.713], [-6.165, 1.786, -4.731], [-1.531, -0.892, -4.714], [-3.078, 1.785, -4.715], [-4.618, 4.427, -4.731], [-6.153, -3.553, -2.831], [-1.538, 4.441, -2.831], [-4.615, -0.888, -2.831], [-6.153, 1.776, -2.831], [-1.538, -0.888, -2.831], [-3.077, 1.776, -2.831], [-4.615, 4.441, -2.831], [-1.538, 0.888, -2.204], [-3.077, 3.553, -2.204], [-6.153, -1.776, -2.204], [-1.538, 6.217, -2.204], [-3.077, -1.776, -2.204], [-4.615, 0.888, -2.204], [-6.153, 3.553, -2.204], [-1.538, 0.888, -0.317], [-3.077, 3.553, -0.317], [-6.153, -1.776, -0.317], [-1.538, 6.217, -0.317], [-3.077, -1.776, -0.317], [-4.615, 0.888, -0.317], [-6.153, 3.553, -0.317], [-4.615, -2.664, 0.314], [-6.153, 0.0, 0.314], [-3.077, 0.0, 0.314], [-4.615, 2.664, 0.314], [0.0, 0.0, 0.314], [-1.538, 2.664, 0.314], [-3.077, 5.329, 0.314], [-4.615, -2.664, 2.206], [-6.153, 0.0, 2.206], [-3.077, 0.0, 2.206], [-4.615, 2.664, 2.206], [0.0, 0.0, 2.206], [-1.538, 2.664, 2.206], [-3.077, 5.329, 2.206], [-1.538, 0.888, 2.831], [-3.077, 3.553, 2.831], [-6.153, -1.776, 2.831], [-1.538, 6.217, 2.831], [-3.077, -1.776, 2.831], [-4.615, 0.888, 2.831], [-6.153, 3.553, 2.831], [-1.538, 0.889, 4.723], [-3.077, 3.549, 4.721], [-6.148, -1.778, 4.726], [-1.544, 6.215, 4.726], [-3.072, -1.774, 4.721], [-4.615, 0.895, 4.726], [-6.157, 3.556, 4.721], [-6.158, -3.557, 5.354], [-1.537, 4.431, 5.341], [-4.607, -0.882, 5.34], [-6.163, 1.781, 5.34], [-1.54, -0.882, 5.354], [-3.07, 1.775, 5.354], [-4.615, 4.441, 5.337], [-4.615, 4.443, 7.225], [-6.172, 1.781, 7.23], [-1.532, 4.424, 7.231], [-4.603, -0.873, 7.23], [-6.161, -3.563, 7.259], [-3.063, 1.777, 7.26], [-1.545, -0.875, 7.26], [-6.154, 0.001, 7.82], [-3.061, 5.334, 7.834], [-4.619, 2.652, 7.831], [-4.626, -2.653, 7.832], [-1.525, 2.661, 7.911], [-3.079, 0.014, 7.91], [-1.549, 7.987, 7.911], [-6.156, 0.001, 9.692], [-4.622, -2.641, 9.707], [-4.634, 2.651, 9.708], [-3.055, 5.323, 9.712], [-1.516, 2.658, 9.864], [-3.085, 0.024, 9.859], [-1.561, 7.98, 9.859], [-4.617, 4.443, 10.176], [-1.525, 4.478, 10.377], [-4.658, -0.895, 10.367], [-6.129, 1.748, 10.363], [-6.058, -3.57, 10.511], [-3.109, 1.872, 10.505], [-1.608, -0.961, 10.51], [-6.148, 0.013, 11.965], [-0.928, 3.039, 12.101], [-1.519, 7.325, 12.063], [-3.664, 0.32, 12.07], [-4.6, 4.46, 12.389], [-2.211, -1.439, 12.901], [-5.313, -3.862, 12.868], [-3.204, 2.656, 12.848], [-1.523, 0.91, 13.13], [-4.685, -1.634, 13.213], [-5.461, 2.108, 13.175], [-2.143, 4.858, 13.226], [-0.765, 3.016, 14.815], [-1.583, 7.166, 14.724], [-3.766, 0.508, 14.722], [-4.624, 4.398, 14.918], [-4.627, -1.766, 15.939], [-1.524, 0.898, 15.964], [-5.396, 2.19, 15.9], [-2.274, 4.866, 15.942], [-5.374, -3.963, 16.812], [-2.308, -1.358, 16.651], [-6.159, -0.04, 16.618], [-3.045, 2.693, 16.807], [-1.529, 7.117, 17.237], [-4.612, 4.425, 17.542], [-0.758, 3.106, 17.568], [-3.833, 0.459, 17.233], [-2.265, 5.043, 18.622], [-5.419, 2.087, 18.505], [-1.578, 0.757, 18.59], [-4.531, -1.629, 18.621], [-5.349, -3.969, 19.636], [-2.293, -1.315, 20.038], [-6.137, 0.011, 19.998], [-3.075, 2.707, 19.647]]}, "structure_relaxed_in_r2scan": {"lattice_angstrom": [[-1.538, 7.993, 0.0], [-6.153, -5.329, 0.0], [2.345, 3.177, 34.473]], "species": ["Ga", "Ga", "Ga", "Ga", "Ni", "Ni", "Ni", "Ni", "Hf", "Hf", "Hf", "Hf", "Ni", "Ni", "Ni", "Ni", "Si", "Si", "Si", "Si", "Si", "Si", "Si", "C", "C", "C", "C", "C", "C", "C", "Si", "Si", "Si", "Si", "Si", "Si", "Si", "C", "C", "C", "C", "C", "C", "C", "Si", "Si", "Si", "Si", "Si", "Si", "Si", "C", "C", "C", "C", "C", "C", "C", "Si", "Si", "Si", "Si", "Si", "Si", "Si", "C", "C", "C", "C", "C", "C", "C", "Si", "Si", "Si", "Si", "Si", "Si", "Si", "C", "C", "C", "C", "C", "C", "C", "Si", "Si", "Si", "Si", "Si", "Si", "Si", "C", "C", "C", "C", "C", "C", "C", "Si", "Si", "Si", "Si", "Si", "Si", "Si", "C", "C", "C", "C", "C", "C", "C", "Si", "Si", "Si", "Si", "Si", "Si", "Si", "C", "C", "C", "C", "C", "C", "C", "Si", "Si", "Si", "Si", "Si", "Si", "Si", "Ni", "Ni", "Ni", "Ni", "Si", "Ni", "Ni", "Ni", "Ga", "Ga", "Ga", "Ga", "Hf", "Hf", "Hf", "Hf", "Ni", "Ni", "Ni", "Ni", "Ga", "Ga", "Ga", "Ga", "Ni", "Ni", "Ni", "Ni", "Hf", "Hf", "Hf", "Hf", "Ni", "Ni", "Ni", "Ni"], "cartesian_positions_angstrom": [[-3.104, -0.055, -14.27], [-6.121, -2.676, -13.965], [-3.884, 4.003, -13.979], [-6.934, 1.332, -14.062], [-1.54, 4.442, -13.467], [-0.856, 0.403, -13.232], [-3.824, -2.14, -13.261], [-4.58, 1.7, -13.236], [-6.165, 3.537, -11.925], [-5.666, -0.46, -11.965], [-2.181, 2.564, -11.829], [-2.901, 6.004, -11.972], [-3.062, 0.049, -11.871], [-3.85, -2.181, -10.782], [-0.8, 0.432, -10.765], [-4.582, 1.779, -10.768], [-6.65, 1.637, -9.874], [-4.261, 4.082, -9.883], [-6.009, -3.055, -9.881], [-1.524, 4.472, -9.812], [-4.429, -0.398, -9.606], [-2.761, 1.342, -9.582], [-2.073, -0.97, -9.611], [-6.242, 1.755, -7.947], [-6.125, -3.464, -7.95], [-4.552, 4.375, -7.952], [-1.538, 4.442, -7.885], [-4.628, -0.812, -7.779], [-3.006, 1.745, -7.769], [-1.601, -0.937, -7.785], [-4.572, -2.649, -7.31], [-4.624, 2.62, -7.31], [-0.036, 0.03, -7.314], [-6.194, 0.017, -7.22], [-1.502, 2.691, -7.225], [-3.071, 5.286, -7.224], [-3.078, -0.003, -7.114], [-4.595, -2.665, -5.38], [-6.17, 0.007, -5.33], [-3.077, -0.002, -5.268], [-4.627, 2.648, -5.38], [-0.011, 0.018, -5.382], [-1.524, 2.676, -5.332], [-3.075, 5.311, -5.332], [-6.142, -3.547, -4.734], [-1.538, 4.441, -4.707], [-4.622, -0.892, -4.717], [-6.165, 1.784, -4.733], [-1.532, -0.893, -4.718], [-3.077, 1.784, -4.719], [-4.616, 4.428, -4.733], [-6.153, -3.553, -2.831], [-1.538, 4.441, -2.831], [-4.615, -0.888, -2.831], [-6.153, 1.776, -2.831], [-1.538, -0.888, -2.831], [-3.077, 1.776, -2.831], [-4.615, 4.441, -2.831], [-1.538, 0.888, -2.204], [-3.077, 3.553, -2.204], [-6.153, -1.776, -2.204], [-1.538, 6.217, -2.204], [-3.077, -1.776, -2.204], [-4.615, 0.888, -2.204], [-6.153, 3.553, -2.204], [-1.538, 0.888, -0.317], [-3.077, 3.553, -0.317], [-6.153, -1.776, -0.317], [-1.538, 6.217, -0.317], [-3.077, -1.776, -0.317], [-4.615, 0.888, -0.317], [-6.153, 3.553, -0.317], [-4.615, -2.664, 0.314], [-6.153, 0.0, 0.314], [-3.077, 0.0, 0.314], [-4.615, 2.664, 0.314], [0.0, 0.0, 0.314], [-1.538, 2.664, 0.314], [-3.077, 5.329, 0.314], [-4.615, -2.664, 2.206], [-6.153, 0.0, 2.206], [-3.077, 0.0, 2.206], [-4.615, 2.664, 2.206], [0.0, 0.0, 2.206], [-1.538, 2.664, 2.206], [-3.077, 5.329, 2.206], [-1.538, 0.888, 2.831], [-3.077, 3.553, 2.831], [-6.153, -1.776, 2.831], [-1.538, 6.217, 2.831], [-3.077, -1.776, 2.831], [-4.615, 0.888, 2.831], [-6.153, 3.553, 2.831], [-1.538, 0.888, 4.721], [-3.077, 3.55, 4.719], [-6.149, -1.779, 4.723], [-1.543, 6.214, 4.724], [-3.074, -1.774, 4.718], [-4.615, 0.894, 4.723], [-6.156, 3.554, 4.718], [-6.156, -3.557, 5.354], [-1.537, 4.431, 5.342], [-4.608, -0.882, 5.342], [-6.162, 1.78, 5.342], [-1.542, -0.883, 5.354], [-3.071, 1.776, 5.354], [-4.615, 4.442, 5.338], [-4.615, 4.442, 7.22], [-6.17, 1.779, 7.227], [-1.533, 4.425, 7.228], [-4.606, -0.875, 7.228], [-6.156, -3.562, 7.252], [-3.067, 1.779, 7.252], [-1.546, -0.881, 7.252], [-6.155, -0.0, 7.824], [-3.064, 5.329, 7.843], [-4.621, 2.655, 7.841], [-4.621, -2.654, 7.843], [-1.525, 2.657, 7.908], [-3.079, 0.014, 7.906], [-1.551, 7.985, 7.905], [-6.155, -0.002, 9.697], [-4.613, -2.642, 9.716], [-4.635, 2.656, 9.712], [-3.056, 5.315, 9.717], [-1.52, 2.649, 9.839], [-3.074, 0.022, 9.836], [-1.559, 7.986, 9.831], [-4.616, 4.442, 10.226], [-1.524, 4.457, 10.378], [-4.642, -0.887, 10.366], [-6.141, 1.756, 10.36], [-6.063, -3.566, 10.513], [-3.112, 1.862, 10.505], [-1.592, -0.957, 10.496], [-6.144, 0.01, 11.953], [-0.914, 3.05, 12.15], [-1.519, 7.291, 12.1], [-3.683, 0.323, 12.107], [-4.605, 4.44, 12.438], [-2.216, -1.43, 12.842], [-5.332, -3.879, 12.84], [-3.189, 2.643, 12.834], [-1.526, 0.9, 13.122], [-4.668, -1.648, 13.236], [-5.462, 2.109, 13.191], [-2.161, 4.854, 13.248], [-0.761, 3.002, 14.8], [-1.599, 7.157, 14.718], [-3.759, 0.503, 14.724], [-4.63, 4.414, 14.965], [-4.608, -1.738, 15.926], [-1.532, 0.879, 15.963], [-5.405, 2.181, 15.877], [-2.274, 4.878, 15.919], [-5.361, -3.972, 16.834], [-2.306, -1.362, 16.751], [-6.156, -0.026, 16.649], [-3.069, 2.693, 16.826], [-1.526, 7.111, 17.237], [-4.61, 4.434, 17.588], [-0.764, 3.105, 17.431], [-3.837, 0.453, 17.244], [-2.216, 5.014, 18.609], [-5.422, 2.095, 18.513], [-1.558, 0.818, 18.577], [-4.592, -1.624, 18.612], [-5.33, -3.96, 19.69], [-2.288, -1.301, 19.935], [-6.122, 0.052, 20.049], [-3.09, 2.731, 19.685]]}}], "notes_on_the_results": {"notes": ["the search could add or remove atoms at the chemical potentials given, as if from a reservoir, and the interface energy includes what that gained; had the two crystals been their only source, with pure elements left over, the same cells would give 2.10 J/m², or less if those elements reacted in turn"]}, "run_times": ["structure search with the learned potential PET-MAD (171 atoms): 1,128 s on 16 vCPUs (AMD EPYC).", "r²SCAN relaxation in our DFT code (171 atoms): 311 s on 16 vCPUs (Intel Xeon).", "r²SCAN single point in our DFT code (171 atoms): 1,048 s on 16 vCPUs (AMD EPYC)."]}